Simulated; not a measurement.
{"formula": "Tl2Sr(SeO4)2", "space_group": "R-3m", "property": "electric field gradients and quadrupole couplings", "method": {"name": "r²SCAN", "program": "dft", "known_error": "In our tests on 74 crystals, 83 quadrupole couplings of various elements lay typically 10% from the measured ones, and within 25% four times in five, though small ones can be far off."}, "notes": ["The gradients are for atoms at rest. Vzz is the tensor's principal value of largest size. A coupling is the size of eQVzz/h, for the isotope's tabulated quadrupole moment Q (Stone, IAEA, INDC(NDS)-0833, 2021). A site's number counts its element's sites in the structure's order.", "Spin–orbit coupling is left out, which can move the gradients at and beside Tl. In our tests it moved some heavy elements' by next to nothing, and Bi's in Bi₂Se₃ by over half.", "We haven't compared a gradient at Tl with measurement, so the known error doesn't cover it.", "The remaining notes are on the crystal's structure and ground state.", "The gap in r²SCAN is typically 20 to 30% too narrow, by our tests."], "structure": {"cell": {"a": 5.749, "c": 22.287}, "sites": [["Tl", "6c", 0, 0, 0.2017], ["Sr", "3a", 0, 0, 0], ["Se", "6c", 0, 0, 0.3954], ["O", "6c", 0, 0, 0.3216], ["O", "18h", 0.1566, 0.8434, 0.5802]], "relaxed_in": "r²SCAN", "starting_structure": "a calculated one from the Materials Cloud three-dimensional crystals database, as copied in the data set Massive Atomic Diversity"}, "values": {"sites": {"Tl": {"Vzz_1e21_V_per_m2": -2.6, "asymmetry": 0.0}, "Sr": {"Vzz_1e21_V_per_m2": -8.59, "asymmetry": 0.0, "isotope": "87Sr", "quadrupole_coupling_size_MHz": 63.3, "highest_NQR_line_MHz": 10.6}, "Se": {"Vzz_1e21_V_per_m2": 0.095, "asymmetry": 0.0}, "O1": {"Vzz_1e21_V_per_m2": 17.1, "asymmetry": 0.0, "Vzz_axis": "along c (towards a neighbouring Se)", "isotope": "17O", "quadrupole_coupling_size_MHz": 10.6, "highest_NQR_line_MHz": 3.17}, "O2": {"Vzz_1e21_V_per_m2": 16.7, "asymmetry": 0.01, "Vzz_axis": "towards a neighbouring Se", "isotope": "17O", "quadrupole_coupling_size_MHz": 10.3, "highest_NQR_line_MHz": 3.09}}}, "ground_state": {"method": "r²SCAN", "program": "dft", "energy_above_hull_meV_per_atom": 0, "magnetic_order": "none"}, "notes_on_the_results": {"notes": ["By Löwdin's projections, O1's p orbital along the axis of Vzz holds 1.36 electrons, and the two across it 1.80 each on average; O2's p orbital along the axis of Vzz holds 1.36 electrons, and the two across it 1.79 each on average. These counts move charge from anions to cations, so they compare only between sites with like neighbours, and to about 0.03 electron. In our tests such counts followed large changes of a gradient, but not always those of about 10%."]}, "run_times": {"this_property": ["r²SCAN single point with electric field gradients (13 atoms, 196 k-points): 9 s on 4 vCPUs (AMD EPYC).", "r²SCAN single point (13 atoms, 196 k-points): 14 s on 4 vCPUs (AMD EPYC).", "Together these used 92 vCPU-seconds."]}}